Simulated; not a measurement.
{"formula": "KZnSb", "space_group": "P6_3/mmc", "property": "band gap", "method": {"name": "HSE06, without phonons or spin–orbit coupling, but for the values that name the coupling", "program": "dft", "known_error": "In our tests on 150 semiconductors to which it gave 1 to 4 eV, HSE06 missed the measured gap by 0.3 eV on average, and was up to about 1 eV too narrow in ionic ones."}, "notes": ["The change that spin–orbit coupling makes to the gap is from HSE06 made self-consistent with it.", "In our tests on 16 gaps under 4 eV, HSE06 with the coupling was 0.2 eV narrower than measured on average, and it can be 1 eV narrower in an ionic crystal."], "values": {"band_gap_eV": 1.42, "gap_type": "direct", "valence_top_at": "Γ", "conduction_bottom_at": "Γ", "least_direct_gap_eV": 1.42, "band_gap_with_spin_orbit_eV": 1.2, "least_direct_gap_with_spin_orbit_eV": 1.2}, "structure": {"cell": {"a": 4.507, "c": 10.37}, "sites": [["K", "2a", 0, 0, 0], ["Zn", "2c", "1/3", "2/3", 0.25], ["Sb", "2d", "1/3", "2/3", 0.75]], "relaxed_in": "r²SCAN+rVV10", "starting_structure": "a measured one from the Crystallography Open Database"}, "ground_state": {"method": "r²SCAN+rVV10", "program": "dft", "energy_above_hull_meV_per_atom": 0, "band_gap_eV": 1.08, "band_gap_with_spin_orbit_eV": 0.89, "magnetic_order": "none"}, "run_times": {"this_property": ["HSE06 single point with band energies (6 atoms, 108 k-points, bands at 3 k-points): 19 s on 16 vCPUs (AMD EPYC).", "HSE06 single point (6 atoms, 32 k-points): 10 s on 16 vCPUs (AMD EPYC).", "HSE06+SOC single point (6 atoms, 32 k-points): 28 s on 16 vCPUs (AMD EPYC).", "Together these used 15 vCPU-minutes."]}}